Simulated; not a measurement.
{"formula": "Sr5Ir2Ga5", "space_group": "C2/m", "property": "Mössbauer parameters", "of": {"nucleus": "193Ir"}, "method": {"name": "r²SCAN", "program": "dft", "known_error": "These runs use's own PAW data, which differ from the ground state's."}, "notes": ["Spin–orbit coupling is left out, which can move the gradients at and beside Ir. In our tests it moved some heavy elements' by next to nothing, and Bi's in Bi₂Se₃ by over half."], "values": {"sites": {"Ir": {"isomer_shift_mm_per_s": 1.28, "quadrupole_splitting_mm_per_s": 2.34, "Vzz_1e21_V_per_m2": 14.6, "asymmetry": 0.48, "Vzz_axis": "at 85° to its shortest bond (to Ga)"}}}, "structure": {"cell": {"a": 16.265, "b": 4.254, "c": 11.965, "beta": 126.73}, "sites": [["Sr", "2a", 0, 0, 0], ["Sr", "4i", 0.3067, 0, 0.4242], ["Sr", "4i", 0.3778, 0, 0.1805], ["Ir", "4i", 0.3923, 0, 0.7414], ["Ga", "2c", 0, 0, 0.5], ["Ga", "4i", 0.0675, 0, 0.316], ["Ga", "4i", 0.2956, 0, 0.838]], "relaxed_in": "r²SCAN", "starting_structure": "a calculated one from the Alexandria database"}, "ground_state": {"method": "r²SCAN", "program": "dft", "energy_above_hull_meV_per_atom": 109, "magnetic_order": "none"}, "notes_on_the_results": {"notes": ["The parameters are for atoms at rest. Velocities are for the γ ray of 73 keV. The splitting has the sign of eQVzz, for the ground level's tabulated quadrupole moment Q of +751 mb (Stone, IAEA, INDC(NDS)-0833, 2021).", "By Löwdin's projections in the DFT code, Ir's d orbitals hold 8.18 electrons, and dxy + dx²−y² − (dxz + dyz)/2 − dz² is −0.19, with z along the axis of Vzz. These counts move charge from anions to cations, so they compare only between sites with like neighbours, and to about 0.03 electron. A positive imbalance makes Vzz more positive, but uneven p orbitals, which aren't counted, often outweigh it.", "The isomer shift is against Ir metal, from the density at the nucleus by a straight line that is fitted to the measured shifts of 7 sites. So few sites make the known error itself unsure, and five of them are complex ions, which we calculated in salts of our own choice."]}, "run_times": {"this_property": ["r²SCAN single point with electric field gradients (12 atoms, 648 k-points): 45 s on 16 vCPUs (Intel Xeon).", "r²SCAN single point with electric field gradients on a coarser k-mesh as a check (12 atoms, 300 k-points): 87 s on 4 vCPUs (Intel Xeon).", "r²SCAN single point (12 atoms, 300 k-points): 39 s on 16 vCPUs (Intel Xeon).", "Together these used 28 vCPU-minutes."]}}